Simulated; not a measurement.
{"formula": "K3Si(NO3)F6", "space_group": "P6_3/mmc", "property": "shifts of the vibrations at Γ with pressure", "method": {"name": "harmonic modes at Γ, from force constants by perturbation theory in r²SCAN, in cells with 2% less and more volume, with the shape and atoms relaxed", "program": "The DFT code, with our own scripts for the modes and their slopes", "known_error": "In our tests on 14 insulators without moments, half of 62 measured slopes, all under 10 cm⁻¹ per GPa, were met within 0.4, and nine in ten within 1.1."}, "notes": ["A Grüneisen parameter is −d ln ν/d ln V, and a slope is that times the frequency over the bulk modulus, both at zero pressure and 0 K.", "Under 50 cm⁻¹ neither a Grüneisen parameter nor a slope counts as a value, since a small error in the forces can change them much.", "In our tests, two codes' Grüneisen parameters differed by up to 0.15 for lines above 170 cm⁻¹, and mostly by up to 0.4 for those from 90 to 150, and none under 90 was compared. For a line near 90 cm⁻¹ that pressure softens fast, they were −5.9 and −4.4.", "Polar modes are taken at their transverse frequencies.", "The remaining notes are on the crystal's structure and ground state.", "The gap in r²SCAN is typically 20 to 30% too narrow, by our tests."], "structure": {"cell": {"a": 5.588, "c": 14.282}, "sites": [["K", "2b", 0, 0, 0.25], ["K", "4f", "1/3", "2/3", 0.5902], ["Si", "2a", 0, 0, 0], ["N", "2c", "1/3", "2/3", 0.25], ["O", "6h", 0.4629, 0.9258, 0.25], ["F", "12k", 0.1431, 0.2862, 0.0684]], "relaxed_in": "r²SCAN", "starting_structure": "a calculated one from the Materials Project"}, "values": {"highest_mode_slope_cm-1_per_GPa": 5.0, "highest_mode_gruneisen_parameter": 0.09, "least_gruneisen_parameter_of_modes_from_50_cm-1": 0.01, "modes": [{"frequency_cm-1": 36, "symmetry": "E2u", "allowed_in": "neither Raman nor infrared", "gruneisen_parameter": null, "slope_cm-1_per_GPa": null, "kinetic_energy_and_motion": "F 54%, K 31%; shifts SiF₆ groups"}, {"frequency_cm-1": 45, "symmetry": "E1g", "allowed_in": "Raman", "gruneisen_parameter": null, "slope_cm-1_per_GPa": null, "kinetic_energy_and_motion": "F 92%; turns SiF₆ groups"}, {"frequency_cm-1": 52, "symmetry": "E2g", "allowed_in": "Raman", "gruneisen_parameter": 4.7, "slope_cm-1_per_GPa": 9.4, "kinetic_energy_and_motion": "O 43%, K 29%, F 16%"}, {"frequency_cm-1": 53, "symmetry": "E2g", "allowed_in": "Raman", "gruneisen_parameter": 4.6, "slope_cm-1_per_GPa": 9.5, "kinetic_energy_and_motion": "F 79%; turns SiF₆ groups"}, {"frequency_cm-1": 66, "symmetry": "E1u", "allowed_in": "infrared", "gruneisen_parameter": 3.0, "slope_cm-1_per_GPa": 7.7, "kinetic_energy_and_motion": "O 35%, K 30%, F 20%"}, {"frequency_cm-1": 73, "symmetry": "B2u", "allowed_in": "neither Raman nor infrared", "gruneisen_parameter": 3.9, "slope_cm-1_per_GPa": 11.1, "kinetic_energy_and_motion": "K 51%, F 41%"}, {"frequency_cm-1": 87, "symmetry": "A2g", "allowed_in": "neither Raman nor infrared", "gruneisen_parameter": 4.0, "slope_cm-1_per_GPa": 13.4, "kinetic_energy_and_motion": "F 99%; turns SiF₆ groups"}, {"frequency_cm-1": 88, "symmetry": "A2u", "allowed_in": "infrared", "gruneisen_parameter": 4.2, "slope_cm-1_per_GPa": 14.5, "kinetic_energy_and_motion": "K 68%"}, {"frequency_cm-1": 89, "symmetry": "B2g", "allowed_in": "neither Raman nor infrared", "gruneisen_parameter": 4.0, "slope_cm-1_per_GPa": 13.6, "kinetic_energy_and_motion": "F 100%; turns SiF₆ groups"}, {"frequency_cm-1": 96, "symmetry": "B1g", "allowed_in": "neither Raman nor infrared", "gruneisen_parameter": 1.4, "slope_cm-1_per_GPa": 5.1, "kinetic_energy_and_motion": "K 65%, O 27%"}, {"frequency_cm-1": 107, "symmetry": "B1g", "allowed_in": "neither Raman nor infrared", "gruneisen_parameter": 4.0, "slope_cm-1_per_GPa": 16.8, "kinetic_energy_and_motion": "K 73%, O 20%"}, {"frequency_cm-1": 109, "symmetry": "A2u", "allowed_in": "infrared", "gruneisen_parameter": 3.1, "slope_cm-1_per_GPa": 13.2, "kinetic_energy_and_motion": "K 92%"}, {"frequency_cm-1": 115, "symmetry": "A1g", "allowed_in": "Raman", "gruneisen_parameter": 1.9, "slope_cm-1_per_GPa": 8.5, "kinetic_energy_and_motion": "K 100%"}, {"frequency_cm-1": 127, "symmetry": "E1g", "allowed_in": "Raman", "gruneisen_parameter": 2.2, "slope_cm-1_per_GPa": 11.0, "kinetic_energy_and_motion": "K 95%"}, {"frequency_cm-1": 129, "symmetry": "E2g", "allowed_in": "Raman", "gruneisen_parameter": 2.3, "slope_cm-1_per_GPa": 11.6, "kinetic_energy_and_motion": "K 93%"}, {"frequency_cm-1": 138, "symmetry": "E2u", "allowed_in": "neither Raman nor infrared", "gruneisen_parameter": 2.4, "slope_cm-1_per_GPa": 12.8, "kinetic_energy_and_motion": "K 68%, F 27%"}, {"frequency_cm-1": 138, "symmetry": "E1u", "allowed_in": "infrared", "gruneisen_parameter": 2.5, "slope_cm-1_per_GPa": 13.1, "kinetic_energy_and_motion": "K 68%, F 26%"}, {"frequency_cm-1": 139, "symmetry": "A2u", "allowed_in": "infrared", "gruneisen_parameter": 2.8, "slope_cm-1_per_GPa": 14.8, "kinetic_energy_and_motion": "O 44%, F 31%; shifts NO₃ groups"}, {"frequency_cm-1": 146, "symmetry": "B2u", "allowed_in": "neither Raman nor infrared", "gruneisen_parameter": 1.4, "slope_cm-1_per_GPa": 7.9, "kinetic_energy_and_motion": "K 49%, F 36%, Si 15%"}, {"frequency_cm-1": 154, "symmetry": "B1g", "allowed_in": "neither Raman nor infrared", "gruneisen_parameter": 1.9, "slope_cm-1_per_GPa": 11.2, "kinetic_energy_and_motion": "K 61%, O 29%"}, {"frequency_cm-1": 169, "symmetry": "E2u", "allowed_in": "neither Raman nor infrared", "gruneisen_parameter": 1.7, "slope_cm-1_per_GPa": 11.4, "kinetic_energy_and_motion": "O 100%; turns NO₃ groups"}, {"frequency_cm-1": 171, "symmetry": "E1g", "allowed_in": "Raman", "gruneisen_parameter": 1.76, "slope_cm-1_per_GPa": 11.6, "kinetic_energy_and_motion": "O 96%; turns NO₃ groups"}, {"frequency_cm-1": 177, "symmetry": "E1u", "allowed_in": "infrared", "gruneisen_parameter": 2.04, "slope_cm-1_per_GPa": 14.0, "kinetic_energy_and_motion": "K 65%, O 27%"}, {"frequency_cm-1": 177, "symmetry": "E2g", "allowed_in": "Raman", "gruneisen_parameter": 2.06, "slope_cm-1_per_GPa": 14.1, "kinetic_energy_and_motion": "K 65%, O 27%"}, {"frequency_cm-1": 180, "symmetry": "B1u", "allowed_in": "neither Raman nor infrared", "gruneisen_parameter": 2.13, "slope_cm-1_per_GPa": 14.8, "kinetic_energy_and_motion": "O 100%; turns NO₃ groups"}, {"frequency_cm-1": 181, "symmetry": "A2g", "allowed_in": "neither Raman nor infrared", "gruneisen_parameter": 2.15, "slope_cm-1_per_GPa": 15.0, "kinetic_energy_and_motion": "O 99%; turns NO₃ groups"}, {"frequency_cm-1": 264, "symmetry": "E1u", "allowed_in": "infrared", "gruneisen_parameter": 0.45, "slope_cm-1_per_GPa": 4.6, "kinetic_energy_and_motion": "F 100%; bends SiF₆ groups"}, {"frequency_cm-1": 264, "symmetry": "E2u", "allowed_in": "neither Raman nor infrared", "gruneisen_parameter": 0.45, "slope_cm-1_per_GPa": 4.6, "kinetic_energy_and_motion": "F 100%; bends SiF₆ groups"}, {"frequency_cm-1": 270, "symmetry": "A1u", "allowed_in": "neither Raman nor infrared", "gruneisen_parameter": 0.52, "slope_cm-1_per_GPa": 5.4, "kinetic_energy_and_motion": "F 100%; bends SiF₆ groups"}, {"frequency_cm-1": 270, "symmetry": "B1u", "allowed_in": "neither Raman nor infrared", "gruneisen_parameter": 0.53, "slope_cm-1_per_GPa": 5.5, "kinetic_energy_and_motion": "F 100%; bends SiF₆ groups"}, {"frequency_cm-1": 402, "symmetry": "B1g", "allowed_in": "neither Raman nor infrared", "gruneisen_parameter": 0.22, "slope_cm-1_per_GPa": 3.4, "kinetic_energy_and_motion": "F 100%; bends SiF₆ groups"}, {"frequency_cm-1": 402, "symmetry": "A1g", "allowed_in": "Raman", "gruneisen_parameter": 0.22, "slope_cm-1_per_GPa": 3.4, "kinetic_energy_and_motion": "F 100%; bends SiF₆ groups"}, {"frequency_cm-1": 403, "symmetry": "E2g", "allowed_in": "Raman", "gruneisen_parameter": 0.26, "slope_cm-1_per_GPa": 4.0, "kinetic_energy_and_motion": "F 100%; bends SiF₆ groups"}, {"frequency_cm-1": 403, "symmetry": "E1g", "allowed_in": "Raman", "gruneisen_parameter": 0.26, "slope_cm-1_per_GPa": 4.0, "kinetic_energy_and_motion": "F 100%; bends SiF₆ groups"}, {"frequency_cm-1": 476, "symmetry": "E1u", "allowed_in": "infrared", "gruneisen_parameter": 0.12, "slope_cm-1_per_GPa": 2.3, "kinetic_energy_and_motion": "F 81%, Si 19%; bends SiF₆ groups"}, {"frequency_cm-1": 476, "symmetry": "E2u", "allowed_in": "neither Raman nor infrared", "gruneisen_parameter": 0.12, "slope_cm-1_per_GPa": 2.3, "kinetic_energy_and_motion": "F 81%, Si 19%; bends SiF₆ groups"}, {"frequency_cm-1": 476, "symmetry": "A2u", "allowed_in": "infrared", "gruneisen_parameter": 0.09, "slope_cm-1_per_GPa": 1.6, "kinetic_energy_and_motion": "F 83%, Si 17%; bends SiF₆ groups"}, {"frequency_cm-1": 485, "symmetry": "B2u", "allowed_in": "neither Raman nor infrared", "gruneisen_parameter": 0.13, "slope_cm-1_per_GPa": 2.5, "kinetic_energy_and_motion": "F 88%; bends SiF₆ groups"}, {"frequency_cm-1": 487, "symmetry": "E2g", "allowed_in": "Raman", "gruneisen_parameter": 0.23, "slope_cm-1_per_GPa": 4.4, "kinetic_energy_and_motion": "F 100%; stretches Si–F antisymmetrically"}, {"frequency_cm-1": 488, "symmetry": "E1g", "allowed_in": "Raman", "gruneisen_parameter": 0.24, "slope_cm-1_per_GPa": 4.5, "kinetic_energy_and_motion": "F 100%; stretches Si–F antisymmetrically"}, {"frequency_cm-1": 652, "symmetry": "B1g", "allowed_in": "neither Raman nor infrared", "gruneisen_parameter": 0.17, "slope_cm-1_per_GPa": 4.2, "kinetic_energy_and_motion": "F 100%; stretches Si–F symmetrically"}, {"frequency_cm-1": 652, "symmetry": "A1g", "allowed_in": "Raman", "gruneisen_parameter": 0.17, "slope_cm-1_per_GPa": 4.2, "kinetic_energy_and_motion": "F 100%; stretches Si–F symmetrically"}, {"frequency_cm-1": 722, "symmetry": "E1u", "allowed_in": "infrared", "gruneisen_parameter": 0.09, "slope_cm-1_per_GPa": 2.5, "kinetic_energy_and_motion": "O 80%; bends NO₃ groups"}, {"frequency_cm-1": 723, "symmetry": "E2g", "allowed_in": "Raman", "gruneisen_parameter": 0.09, "slope_cm-1_per_GPa": 2.4, "kinetic_energy_and_motion": "O 94%; bends NO₃ groups"}, {"frequency_cm-1": 730, "symmetry": "E2u", "allowed_in": "neither Raman nor infrared", "gruneisen_parameter": 0.15, "slope_cm-1_per_GPa": 4.3, "kinetic_energy_and_motion": "Si 62%, F 38%; stretches Si–F antisymmetrically"}, {"frequency_cm-1": 730, "symmetry": "E1u", "allowed_in": "infrared", "gruneisen_parameter": 0.15, "slope_cm-1_per_GPa": 4.2, "kinetic_energy_and_motion": "Si 53%, F 33%; stretches Si–F antisymmetrically"}, {"frequency_cm-1": 756, "symmetry": "A2u", "allowed_in": "infrared", "gruneisen_parameter": 0.15, "slope_cm-1_per_GPa": 4.5, "kinetic_energy_and_motion": "Si 61%, F 37%; stretches Si–F antisymmetrically"}, {"frequency_cm-1": 809, "symmetry": "B2u", "allowed_in": "neither Raman nor infrared", "gruneisen_parameter": 0.19, "slope_cm-1_per_GPa": 6.1, "kinetic_energy_and_motion": "Si 64%, F 36%; stretches Si–F antisymmetrically"}, {"frequency_cm-1": 830, "symmetry": "A2u", "allowed_in": "infrared", "gruneisen_parameter": 0.02, "slope_cm-1_per_GPa": 0.5, "kinetic_energy_and_motion": "N 75%, O 23%; bends NO₃ groups"}, {"frequency_cm-1": 831, "symmetry": "B1g", "allowed_in": "neither Raman nor infrared", "gruneisen_parameter": 0.01, "slope_cm-1_per_GPa": 0.4, "kinetic_energy_and_motion": "N 76%, O 24%; bends NO₃ groups"}, {"frequency_cm-1": 1078, "symmetry": "A1g", "allowed_in": "Raman", "gruneisen_parameter": 0.09, "slope_cm-1_per_GPa": 3.9, "kinetic_energy_and_motion": "O 100%; stretches N–O symmetrically"}, {"frequency_cm-1": 1078, "symmetry": "B2u", "allowed_in": "neither Raman nor infrared", "gruneisen_parameter": 0.09, "slope_cm-1_per_GPa": 3.9, "kinetic_energy_and_motion": "O 100%; stretches N–O symmetrically"}, {"frequency_cm-1": 1389, "symmetry": "E2g", "allowed_in": "Raman", "gruneisen_parameter": 0.09, "slope_cm-1_per_GPa": 4.9, "kinetic_energy_and_motion": "N 72%, O 28%; stretches N–O antisymmetrically"}, {"frequency_cm-1": 1390, "symmetry": "E1u", "allowed_in": "infrared", "gruneisen_parameter": 0.09, "slope_cm-1_per_GPa": 5.0, "kinetic_energy_and_motion": "N 72%, O 28%; stretches N–O antisymmetrically"}], "bulk_modulus_GPa": 26, "percent_change_of_axes_for_1_percent_of_volume": {"a": 0.28, "c": 0.43}}, "ground_state": {"method": "r²SCAN", "program": "dft", "energy_above_hull_meV_per_atom": 0, "magnetic_order": "none"}, "notes_on_the_results": {"notes": ["A separate calculation of its harmonic spectrum, by frozen waves, found no imaginary mode at its own wavevectors."]}, "run_times": {"this_property": ["r²SCAN relaxation in a fixed cell, 5 runs (28 atoms, 147 k-points): from 9 s (1 step) to 21 s (5 steps) on 16 vCPUs (AMD EPYC), summing to 68 s.", "r²SCAN DFPT Γ-point phonons with their ground state, 3 runs (28 atoms, 32 k-points): 51 to 67 s each on 16 vCPUs (Intel Xeon), summing to 2.8 min.", "Together these used 63 vCPU-minutes."]}}